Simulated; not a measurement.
{"formula": "CoSO4", "space_group": "Cmcm", "property": "phonon spectrum", "method": {"name": "harmonic phonons by finite displacements in r²SCAN+U", "program": "The DFT code for the forces and phonopy 4.13 for the interpolation, with our own scripts for the force constants and sums", "known_error": "In our tests of r²SCAN on magnetic insulators, mostly with a U, the highest optical frequency at Γ, without any longitudinal shift, was typically 1% from the measured one and at worst 35% (17 crystals), and the entropy, which lacks the spins' part, up to 22% too low (4)."}, "notes": ["The force constants are from frozen waves at 6 distinct wavevectors, on a superlattice that is at least 9 Å across.", "The LO–TO splitting is from Born charges and ε∞ found by perturbation theory with PBEsol+U, on the crystal as relaxed in PBEsol+U, with a U of 3.32 eV on Co, so the longitudinal modes and the highest frequency are less sure than the rest.", "The optical frequencies at Γ are without the shift of the longitudinal modes.", "On a superlattice under 10 Å across the displacements may be off by 5% or more, since it has few of the long waves on which they rest.", "The sums over the modes are given whether or not the crystal survives to each temperature, and leave out anharmonicity, thermal expansion and the spins' part.", "An instability between the calculated wavevectors could be missed, as could a weak one to a uniform strain.", "The Debye temperature is that of a Debye spectrum with the same mean frequency, and can lie far from the usual one, which rests on the sound waves.", "The dispersion's lines are in the reciprocal axes of the conventional cell, and run from Γ up to the wave that doubles the primitive cell. A point with * is interpolated, which is least sure for the lowest branches, and can make a real mode imaginary. At ζ = 0 the longitudinal modes have their shift for that direction. On a superlattice under 10 Å across, a low mode with * can be off by half or more, as one was in our test of HfVGe.", "Wavevectors q are in the reciprocal axes of the conventional cell. After ≡ comes the shortest equivalent one.", "The remaining notes are on the crystal's structure and ground state.", "In our tests on oxides, the gap in r²SCAN with a U missed measured ones by 0.5 eV on average, and was about as often too wide as too narrow.", "r²SCAN+U can choose the wrong magnetic order, or give one to a crystal that really has none."], "structure": {"cell": {"a": 5.19, "b": 7.905, "c": 6.536}, "sites": [["Co", "4a", 0, 0, 0], ["S", "4c", 0, 0.3508, 0.25], ["O", "8f", 0, 0.2503, 0.0624], ["O", "8g", 0.2348, 0.4616, 0.25]], "relaxed_in": "r²SCAN+U (U = 2.3 eV on Co)", "starting_structure": "a calculated one from the Materials Project"}, "values": {"has_imaginary_modes": false, "highest_frequency_cm-1": 1244, "optical_frequencies_at_gamma_cm-1": [95, 125, 132, 154, 159, 198, 206, 213, 221, 229, 245, 266, 302, 339, 348, 449, 476, 481, 485, 587, 594, 595, 596, 670, 681, 944, 977, 984, 1003, 1100, 1110, 1160, 1233], "highest_longitudinal_frequency_at_gamma_cm-1": 1243, "frequencies_at_zone_boundary_cm-1": {"q = (0, 0, 1/2)": [67, 67, 89, 89, 122, 122, 148, 148, 173, 173, 231, 231, 257, 257, 276, 276, 368, 368, 463, 463, 478, 478, 592, 592, 595, 595, 688, 688, 974, 974, 980, 980, 1104, 1104, 1243, 1243], "q = (1, 0, 0) ≡ (0, 1, 0)": [76, 94, 121, 127, 141, 152, 170, 171, 172, 198, 206, 233, 244, 250, 268, 279, 285, 331, 449, 459, 482, 512, 569, 599, 600, 604, 681, 683, 946, 985, 990, 1013, 1150, 1177, 1204, 1208], "q = (1, 0, 1/2) ≡ (0, 1, 1/2)": [85, 85, 152, 152, 152, 152, 162, 162, 188, 188, 200, 200, 254, 254, 262, 262, 310, 310, 471, 471, 479, 479, 588, 588, 600, 600, 682, 682, 980, 980, 987, 987, 1168, 1168, 1199, 1199], "q = (1/2, 1/2, 0)": [95, 112, 117, 124, 154, 178, 180, 187, 193, 213, 216, 223, 246, 255, 276, 293, 305, 328, 454, 458, 491, 504, 588, 594, 594, 605, 661, 688, 956, 971, 1028, 1053, 1111, 1180, 1188, 1196], "q = (1/2, 1/2, 1/2)": [110, 110, 134, 134, 153, 153, 179, 179, 214, 214, 221, 221, 253, 253, 270, 270, 313, 313, 456, 456, 499, 499, 593, 593, 594, 594, 678, 678, 964, 964, 1046, 1046, 1118, 1118, 1209, 1209]}, "dispersion_cm-1": {"(ζ, 0, 0)": {"ζ = 0": [0, 0, 0, 95, 125, 149, 154, 159, 198, 213, 221, 229, 245, 266, 284, 302, 339, 348, 449, 476, 481, 485, 593, 594, 595, 596, 670, 681, 944, 977, 984, 1100, 1110, 1151, 1160, 1233], "ζ = 1/2*": [102, 114, 119, 133, 160, 162, 180, 188, 199, 209, 222, 246, 254, 261, 273, 289, 293, 310, 447, 466, 491, 505, 577, 586, 597, 612, 670, 679, 963, 967, 1027, 1077, 1105, 1167, 1182, 1201], "ζ = 1": [76, 94, 121, 127, 141, 152, 170, 171, 172, 198, 206, 233, 244, 250, 268, 279, 285, 331, 449, 459, 482, 512, 569, 599, 600, 604, 681, 683, 946, 985, 990, 1013, 1150, 1177, 1204, 1208]}, "(0, ζ, 0)": {"ζ = 0": [0, 0, 0, 95, 125, 132, 154, 159, 198, 206, 213, 221, 229, 260, 266, 339, 339, 348, 449, 481, 485, 486, 587, 595, 596, 608, 670, 681, 944, 984, 988, 1003, 1100, 1160, 1219, 1233], "ζ = 1/2*": [27, 73, 109, 111, 126, 148, 150, 173, 179, 200, 208, 213, 245, 253, 277, 302, 313, 340, 459, 464, 477, 504, 579, 597, 597, 606, 667, 691, 946, 987, 988, 1006, 1123, 1168, 1213, 1220], "ζ = 1": [76, 94, 121, 127, 141, 152, 170, 171, 172, 198, 206, 233, 244, 250, 268, 279, 285, 331, 449, 459, 482, 512, 569, 599, 600, 604, 681, 683, 946, 985, 990, 1013, 1150, 1177, 1204, 1208]}, "(0, 0, ζ)": {"ζ = 0": [0, 0, 0, 95, 125, 132, 156, 159, 198, 206, 221, 229, 233, 245, 266, 302, 339, 381, 449, 476, 481, 485, 587, 594, 595, 596, 681, 691, 944, 977, 984, 1003, 1100, 1110, 1233, 1243], "ζ = 1/4*": [36, 45, 67, 86, 132, 135, 140, 151, 185, 195, 215, 238, 241, 260, 272, 283, 352, 377, 453, 472, 479, 482, 588, 594, 594, 595, 684, 691, 953, 978, 982, 995, 1101, 1108, 1237, 1244], "ζ = 1/2": [67, 67, 89, 89, 122, 122, 148, 148, 173, 173, 231, 231, 257, 257, 276, 276, 368, 368, 463, 463, 478, 478, 592, 592, 595, 595, 688, 688, 974, 974, 980, 980, 1104, 1104, 1243, 1243]}}, "density_of_states": {"bin_width_cm-1": 100, "percent_of_modes": [4, 22, 19, 5, 10, 10, 8, 0, 0, 7, 4, 7, 4]}, "mean_frequency_cm-1": 497, "mean_frequency_by_element_cm-1": {"Co": 193, "S": 688, "O": 525}, "debye_temperature_of_the_mean_frequency_K": 954, "widest_gap_cm-1": 253, "branch_groups": [{"branches": 18, "range_cm-1": [0, 381], "kinetic_energy_percent": {"O": 57, "Co": 33, "S": 11}}, {"branches": 4, "range_cm-1": [447, 512], "kinetic_energy_percent": {"O": 96}}, {"branches": 4, "range_cm-1": [569, 616], "kinetic_energy_percent": {"O": 76, "S": 24}}, {"branches": 2, "range_cm-1": [661, 691], "kinetic_energy_percent": {"O": 79, "S": 20}}, {"branches": 8, "range_cm-1": [944, 1244], "kinetic_energy_percent": {"O": 67, "S": 33}}], "zero_point_energy_meV_per_atom": 92.5, "vibrational_free_energy_meV_per_atom": {"50 K": 92, "100 K": 91, "200 K": 83, "298 K": 70, "600 K": -4, "1000 K": -153}, "vibrational_entropy_J_per_K_mol_atoms": {"50 K": 0.9, "100 K": 4.0, "200 K": 10.7, "298 K": 16.5, "600 K": 29.8, "1000 K": 41.3}, "isochoric_heat_capacity_J_per_K_mol_atoms": {"50 K": 2.3, "100 K": 6.9, "200 K": 12.7, "298 K": 16.2, "600 K": 21.4, "1000 K": 23.5}, "isochoric_specific_heat_at_298_K_J_per_g_K": 0.627, "mean_on_site_force_constant_N_per_m": {"Co": 163, "S": 1215, "O": 368}, "rms_displacement_along_one_axis_at_298_K_Å": {"Co": 0.086, "S": 0.074, "O": 0.095}, "rms_displacement_along_one_axis_at_0_K_Å": {"Co": 0.043, "S": 0.04, "O": 0.058}, "rms_displacement_by_axis_at_298_K_Å": {"Co": {"a": 0.104, "b": 0.078, "c": 0.073}, "S": {"a": 0.08, "b": 0.067, "c": 0.075}, "O": {"a": 0.103, "b": 0.092, "c": 0.09}}}, "measured": ["The measured heat capacity is 17.26 J/(K·mol of atoms), at 298 K, by adiabatic calorimetry (Bell and Beyer, Journal of Chemical and Engineering Data, 1986).", "The measured standard entropy is 18.44 J/(K·mol of atoms), at 298 K, by adiabatic calorimetry (Bell and Beyer, Journal of Chemical and Engineering Data, 1986).", "A measured heat capacity is at constant pressure, and so tends to lie above one at constant volume. It also includes any share of the spins and of the conduction electrons.", "A measured entropy includes any share of the spins and of the conduction electrons, and what expansion adds, which a value at a fixed volume leaves out.", "Measured: heat capacity 103 J/(mol K), or 17.2 J/(K·mol of atoms) (298.15 K, low-temperature calorimetry by Weller).", "Measured: heat capacity 103 J/(mol K) (298.15 K, low-temperature calorimetry by Weller).", "Measured: heat capacity 103.22 J/(mol K) (α, 298.15 K, low-temperature calorimetry).", "Measured: standard entropy 118 J/(mol K) (298.15 K, heat capacity measured from 51 to 298 K).", "Measured: standard entropy 110.6 J/(mol K) (powder, 298.15 K, adiabatic calorimetry)."], "ground_state": {"method": "r²SCAN+U", "program": "dft", "energy_above_hull_meV_per_atom": 0, "magnetic_order": "antiferromagnetic"}, "notes_on_the_results": {"notes": ["The zone's boundary is listed only where a wave doubles the cell. The softest mode there has 43% of its kinetic energy on O, 43% on Co and 14% on S, and moves the atoms mostly along a. O moves furthest.", "The forces are those of its calculated antiferromagnetic order at 0 K."]}, "run_times": {"this_property": ["r²SCAN+U single point (24 atoms, 64 k-points, spin-polarised): 36 s on 4 vCPUs (AMD EPYC).", "r²SCAN+U single point, 54 runs (spin-polarised): from 29 s (24 atoms, 64 k-points) to 2.2 min (48 atoms, 32 k-points) on 16 vCPUs (AMD EPYC), summing to 73 min.", "PBEsol+U single point, 4 runs (24 atoms, spin-polarised): from 7 s (24 k-points, light settings) to 11 s (36 k-points) on 4 vCPUs (AMD EPYC), summing to 37 s.", "PBEsol+U single point (24 atoms, 144 k-points, spin-polarised): 11 s on 16 vCPUs (AMD EPYC).", "PBEsol+U search for the lowest filling of the orbitals, 2 runs (24 atoms, 12 k-points, spin-polarised, light settings): 6 to 39 s each on 4 vCPUs (AMD EPYC).", "PBEsol+U relaxation (24 atoms, 36 k-points, spin-polarised, 6 steps): 19 s on 16 vCPUs (AMD EPYC).", "PBEsol+U single point with band energies, 2 runs (24 atoms, 144 k-points, spin-polarised): 15 s (bands at 26 k-points) and 19 s (bands at 72 k-points) on 16 vCPUs (AMD EPYC).", "PBEsol+U DFPT permittivity and Born charges with their ground state (24 atoms, 60 k-points, spin-polarised): 3.9 min on 16 vCPUs (AMD EPYC).", "phonopy, phonon spectrum and thermal properties from given force constants (12 atoms): 3 s on 4 vCPUs (AMD EPYC).", "phonopy, phonon density of states from given force constants (12 atoms): 2 s on 4 vCPUs (AMD EPYC).", "phonopy, phonon dispersion from given force constants (12 atoms): 2 s on 4 vCPUs (AMD EPYC).", "Together these used 21 vCPU-hours."]}}